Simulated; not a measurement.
{"formula": "La4RuSn2", "space_group": "C2/m", "property": "electric field gradients and quadrupole couplings", "method": {"name": "r²SCAN", "program": "dft", "known_error": "In our tests on 74 crystals, 83 quadrupole couplings of various elements lay typically 10% from the measured ones, and within 25% four times in five, though small ones can be far off."}, "notes": ["The gradients are for atoms at rest. Vzz is the tensor's principal value of largest size. A coupling is the size of eQVzz/h, for the isotope's tabulated quadrupole moment Q (Stone, IAEA, INDC(NDS)-0833, 2021). A site's number counts its element's sites in the structure's order.", "Spin–orbit coupling is left out, which can move the gradients at and beside Sn. In our tests it moved some heavy elements' by next to nothing, and Bi's in Bi₂Se₃ by over half."], "caution": "Some of these results are doubtful; see the notes after them.", "values": {"sites": {"La1": {"Vzz_1e21_V_per_m2": -5.07, "asymmetry": 0.43, "Vzz_axis": "at 77° to its shortest bond (to Ru)", "isotope": "139La", "quadrupole_coupling_size_MHz": 25.3, "highest_NQR_line_MHz": 5.31}, "La2": {"Vzz_1e21_V_per_m2": 12.6, "asymmetry": 0.13, "Vzz_axis": "at 59° to its shortest bond (to Ru)", "isotope": "139La", "quadrupole_coupling_size_MHz": 62.7, "highest_NQR_line_MHz": 13.4}, "Ru": {"Vzz_1e21_V_per_m2": 12.6, "asymmetry": 0.84, "isotope": "101Ru", "quadrupole_coupling_size_MHz": 140, "highest_NQR_line_MHz": 38.0}, "Sn": {"Vzz_1e21_V_per_m2": 20.6, "asymmetry": 0.06}}}, "structure": {"cell": {"a": 11.825, "b": 4.811, "c": 8.856, "beta": 120.77}, "sites": [["La", "4i", 0.0678, 0, 0.3434], ["La", "4i", 0.3283, 0, 0.9436], ["Ru", "2a", 0, 0, 0], ["Sn", "4i", 0.3561, 0, 0.3456]], "relaxed_in": "r²SCAN", "starting_structure": "a calculated one from the Alexandria database"}, "ground_state": {"method": "r²SCAN", "program": "dft", "energy_above_hull_meV_per_atom": 51, "magnetic_order": "none"}, "notes_on_the_results": {"notes": ["At Ru and Sn, a coarser mesh of k-points may change the gradient by up to a quarter, or by 0.04 × 10²¹ V/m² where it is small.", "Where the asymmetry is near 1, Vzz's sign and axis say little."]}, "run_times": {"this_property": ["r²SCAN single point with electric field gradients, 2 runs (7 atoms): 21 s (945 k-points) and 37 s (1,920 k-points) on 16 vCPUs (AMD EPYC)."]}}